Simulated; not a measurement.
{"formula": "Na3Sn2ClF6", "space_group": "R-3c", "property": "point defect", "of": {"defect": "Na on Sn's site"}, "method": {"name": "r²SCAN supercell at one k-point, searched from several starting structures in PBEsol, corrected for its size, and set against HSE06's band edges", "program": "VASP 6.6.1, with our DFT code for the band edges and the permittivity, and pydefect 0.10.1 for the correction"}, "notes": ["Charges from +1 to −1 were calculated, in a supercell of 72 atoms whose images lie 9.9 Å apart. There, at one mean-value k-point, away from Γ, VASP relaxed nine defect structures with PBEsol, and then, with r²SCAN, the best at each charge that the defect held. A relaxation stops, often at its first step in the second functional, once it is predicted to gain under 4 meV more in the first or 8 meV in the second, and that gain is counted. One that runs out of steps may have up to 50 meV left. The size correction (after Kumagai and Oba) uses a static permittivity of 6.1 to 13.3 by axis.", "The band edges are HSE06's, by our DFT code, 4.2 eV apart. Aligned by the mean electrostatic potential, HSE06's valence-band top lies 0.42 eV below r²SCAN's, and its conduction-band bottom 0.16 eV above r²SCAN's, whose gap is 3.65 eV with the supercell's settings. These values leave out spin–orbit coupling, which narrows the ground state's gap by 0.02 eV. Unless it is said below, a deep level stays put while those edges move, so its depth changes by that edge's shift.", "This Na has no valence electron left to give once the defect's charge is −1, so at +1 the further holes are on the host's atoms. Only the nearest neighbours are listed, so longer bonds may be left out.", "The remaining notes are on the crystal's structure and ground state.", "The gap of a halide in r²SCAN is typically 25 to 35% too narrow, by our tests."], "caution": "Some of these results are doubtful; see the notes after them.", "structure": {"cell": {"a": 5.722, "c": 42.993}, "sites": [["Na", "6b", 0, 0, 0], ["Na", "12c", 0, 0, 0.1844], ["Sn", "12c", 0, 0, 0.1081], ["Cl", "6a", 0, 0, 0.25], ["F", "36f", 0.0434, 0.418, 0.3069]], "relaxed_in": "r²SCAN", "starting_structure": "a calculated one from the Materials Cloud three-dimensional crystals database, as copied in the data set Massive Atomic Diversity"}, "values": {"stable_charges": null, "transition_levels": null, "formation_energy_with_fermi_level_at_valence_band_top_eV": null, "formation_energy_with_fermi_level_in_mid_gap_eV": null}, "ground_state": {"method": "r²SCAN", "program": "our DFT code", "energy_above_hull_meV_per_atom": 0, "magnetic_order": "none"}, "notes_on_the_results": {"notes": ["The defect's levels aren't settled, since at a charge of +1 a run didn't finish or didn't settle.", "The study goes on without counting those runs of the defect, so none of the numbers below is settled. As the Fermi level rises through the gap, the defect's charge goes from +1 to 0, then −1. (+1/0) isn't settled: it comes out 1.19 eV above the valence-band top and 3.04 eV below the conduction-band bottom, but would move towards the trapped hole's level by as much as that one is too deep. The crossing (+1/−1) doesn't depend on that, and lies 1.43 eV above the valence-band top. (0/−1) lies 1.66 eV above the valence-band top and 2.57 eV below the conduction-band bottom: its hole traps itself on a single Sn (one with 3 F neighbours). That comes from the closed shell's own orbital, counted from the band edge, which avoids the self-interaction that spreads such a carrier. This level moves with that edge, so HSE06's shift is no part of its depth. A missing state could only deepen the acceptor level.", "At a charge of −1, it has 3 F at 2.18 Å, where Sn had 3 F at 2.08 Å. At a charge of +1, it has 3 F at 2.14 Å, where Sn had 3 F at 2.08 Å, and 3 Cl atoms have moved 1.2 to 1.3 Å away from the defect's site. At a charge of 0 the defect has the trapped hole. 48% of its orbital is on one Sn, with 36% in all on three Cl nearby. The Sn's 3 bonds to F, of 2.08 Å, shorten by 0.03 Å. Farther out, three Cl at 3.43 to 3.50 Å move most, by 0.72 to 0.76 Å inwards.", "Formation energy, not settled: 1.51 eV with the Fermi level in mid-gap (0.77 eV at the valence-band top and −0.60 eV at the conduction-band bottom), under the conditions of growth that favour the defect most, with chemical potentials, counted from the elements at 0 K, of −2.30 eV for Na and −0.23 eV for Sn, in equilibrium with solid NaCl from the Materials Project, solid NaF from the Materials Project and solid Na₂SnF₆ from the Materials Project. Under the conditions that favour it least, it costs 0.28 eV more. Where the energy is below zero, the defect would form until it had moved the Fermi level.", "At a charge of 0 the defect can capture an electron from the conduction-band bottom, which frees 2.57 eV. Its luminescence isn't settled, since its levels aren't, so these numbers are only for information. The atoms then move, by 8.3 amu^½ Å in mass-weighted distance, and give 1.84 eV to phonons, so the emission peaks at 0.72 eV. Of that relaxation, 0.43 eV is the correction for the cell's size, mostly for the ions' polarisation beyond it. The motion and its forces are only those within the cell. By the forces that set off that motion, the phonons' mean energy is 34 meV, and so the Huang–Rhys factor is 54. That makes the band 0.59 eV wide at half its height in the cold, and 0.78 eV at 300 K. The two states' parabolas cross 0.07 eV up, which is the classical barrier to capture without light. Any error in HSE06's gap passes into these energies.", "At a charge of +1 at least one starting structure didn't settle, or rearranged the whole cell, and is left out."], "on_the_method": {"known_error": "This sort of defect wasn't checked systematically, but donors' levels deeper than 0.1 eV were 0.4 eV from measured ones on average, and anion vacancies' 0.6 eV; formation energies were 0.5 eV off for Schottky and Frenkel pairs, nearly all in halides, and a like calculation of neutral oxygen vacancies was 0.8 eV off."}}, "run_times": {"this_property": ["Our DFT code, r²SCAN single point (24 atoms, 32 k-points): 11 s on 4 vCPUs (AMD EPYC).", "Our DFT code, HSE06 single point with band energies (24 atoms, 16 k-points, bands at 2 k-points): 75 s on 16 vCPUs (AMD EPYC).", "Our DFT code, r²SCAN single point with band energies (24 atoms, 50 k-points, bands at 4 k-points): 13 s on 4 vCPUs (AMD EPYC).", "Our DFT code, r²SCAN DFPT Γ-point phonons, permittivity and Born charges with their ground state (24 atoms, 32 k-points, further k-points of its own for the field's response): 70 s on 16 vCPUs (AMD EPYC).", "pydefect, finite-size charge corrections, 12 runs: 2 to 5 s each on 4 vCPUs, summing to 36 s.", "Its runs, timed or not, include those on the perfect crystal, and any on an element, but not those behind its hull of competing phases."]}}